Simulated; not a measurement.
{"title": "A matched pair for the selective deposition of Mo: MoCl₅, with SiMe₃(NMe₂) as the inhibitor, on Mo(110) and on hydroxylated SiC", "precursor": "MoCl₅ [molybdenum pentachloride]", "inhibitor": "SiMe₃(NMe₂) [(dimethylamino)trimethylsilane]", "co-reactant": "H₂ [hydrogen]", "series": ["Selective deposition: MoCl₅ [molybdenum pentachloride], after SiMe₃(NMe₂) [(dimethylamino)trimethylsilane], on two surfaces. The first is bare Mo(110), and the second is each member in turn"], "method": "Plane-wave PAW DFT, on periodic slabs. Learned potentials quenched any glass and proposed the poses and paths, and r²SCAN+rVV10 refined the lowest, so it gives the structures, bond lengths and charges. The other functionals' energies are single points on those structures, with hybrids only where the slab has a gap. A lower pose or path may exist, and only a few sorts of first reaction were searched. On a layer those were up to three sorts at what is left of the surface, and one attack on the inhibitor.", "known_errors": "Such calculations failed our test of whether they predict a measured selectivity. A kinetic rule, which we fixed beforehand, turned their energies into a call of growth on one surface, on the other, or with no selectivity. It was right for 22 of 50 published cases (44%), where always saying “no selectivity” is right for 25. Of the 25 selective cases it got 6 and had 3 backwards, and it called 9 of the other 25 selective. Where all the functionals agreed it was right for 19 of 38. On 24 further cases it got 11, as does that same guess. This tests the slabs, the energies and that rule together, and says nothing of any one energy's accuracy. The simpler comparisons of rates that are given here weren't tested themselves, and neither they nor the methods' agreement should be read as a forecast of whether or where a film grows. Each surface is one small, ideal patch, which is taken to stay as it is. A rate is that of the most reactive site that was found, however scarce, so a face with few such sites can seem as reactive as one with many. Steps, grain boundaries, dirt, later reactions, the precursor's decomposition in the gas and the growth of nuclei are left out, so a ratio of first steps' rates isn't a film's selectivity. This method's transition states missed our check against measurements: r²SCAN+rVV10 put 18 of 19, mostly of small molecules on silicon and metals, lower against the gas than experiments do, and was off by 0.38 eV on average (76% of their mean size, or 3.7 decades in a rate at 250 °C), and rev-vdW-DF2 by 0.30 eV (59%). A second check judged r²SCAN+rVV10's mean errors by pass marks that we fixed beforehand. Its measurements are mostly of small molecules, and its desorptions mostly of weakly bound ones, near 200 K. The 55 free-energy barriers to desorption from metals were 22% off, mostly too high, which passes, but is no better than guessing one value for all (rev-vdW-DF2 was 30% off, mostly too low, and misses). Without Au and Ag r²SCAN+rVV10's error is 32%, which would miss. The 31 on bare oxides and graphite were 18% off, which passes (rev-vdW-DF2 was 29% off, and misses). The 20 prefactors of desorption were 1.5 decades off, mostly too high, which only just passes, but is no better than guessing one value for all. The 16 free-energy barriers to a first reaction on metals were 26% off, mostly too low, which misses (rev-vdW-DF2 was 26% off, mostly too low, and misses). The 14 free-energy barriers to a layer's decomposition on metals were 51% off, mostly too high, which misses, and is no better than guessing one value for all (rev-vdW-DF2 was 50% off, and misses). The worst was four times too high, in a perfect layer that left its fragments no free site, and 3 more layers gave no value. The 10 chances that a precursor reacts at a collision were 4.2 decades off, too high in 8, which misses, and is no better than guessing one value for all (rev-vdW-DF2 was 4.0 decades off, too high in 8, and misses). About half of those references are our estimates from the dose that saturates a face, whereas the calculation is for its best site. The 12 chances that H₂ or CH₄ reacts at a collision with a metal were 1.6 decades off, too high in 12, which passes (rev-vdW-DF2 was 1.0 decades off, too high in 10, and passes). The 43 full layers' densities were 27% off, which misses. On metals the outcome was right for 42 of 43 molecules that react on heating, and 18 of 27 that leave whole, which misses. Another 5 of its slowest cases hadn't ended. No rate was checked for a precursor of Mo, Ru or Hf, on a native oxide, or for any precursor on a layer.", "definitions": "Energies are electronic ones, in eV, with no zero-point term. A binding energy, a top and a reaction energy count from the surface and the molecule apart, and are negative where they lie lower. A reaction's top is its highest saddle, or what stands in for one, and its products may lie higher still. Its barrier is that top above the whole molecule's bound state, as it's given. No barrier was searched between that state and the gas or a path's start, so the desorption barrier is taken as the binding's size. A reaction's values are those of the site where its path was followed, and its product may lie lower at another. A table of the fastest reaction's rates takes each method's own fastest at each temperature. But on a layer each reaction's way in from the gas was followed too, and gives the top where it's the harder step. A layer's loss counts from the intact layer, with any co-reactant apart. It's that of one of the better-held molecules, so a weaker one may go sooner, and the last ones later. A method that has no value for it is given r²SCAN+rVV10's in the fates. Those and the uptakes are a freshly dosed layer's, before any co-reactant. A star marks what is bound to the surface, and ·H a molecule or ligand that has taken up a hydrogen.", "rates": {"about": "Rates are by transition-state theory, from each named method's energies on r²SCAN+rVV10's structures, with a value for each temperature. The spread is the range of the methods' logarithms. rev-vdW-DF2 and optB88-vdW are close kin, so their agreement shows little. Gases are ideal, with their translation, rigid rotation, symmetry number and spin. Calculated vibrations are r²SCAN+rVV10's harmonic ones, of the whole molecule and of the surface's light atoms that it engages. A small imaginary one counts as real, and any under 50 cm⁻¹ is raised to that. Vibrations from the clean face are r²SCAN+rVV10's harmonic ones for the same sort of state without the inhibitor, so they leave out any entropy that crowding takes. Estimated vibrations come from a rule of ours, which turns a gas's rigid motions into soft vibrations and is fitted to calculated ones, so their prefactors are only typical ones. On 919 calculated states, most of them outside that fit, it misses the free energy's thermal part by 12% on average (about 13-fold in a rate at 280 °C), and by far more with bulky ligands, so it's shifted to match a like calculated state where there is one. Every site is taken to cover 0.2 nm², to match the calculated one, to ignore its neighbours and to trap each molecule that strikes it while it's empty. Desorption follows from that by detailed balance. “At once” marks a constant over kT/h, about 10¹³ s⁻¹, where this theory fails and no spread is given. A reaction's rate is how fast an unreacted site is converted for good, if that were its only reaction. A product can fall back until its by-product leaves, or until a further step uses it up, which is assumed to take a second. Only the time that a site spends unreacted is counted, so a rate can exceed that step's. A reaction with no barrier, whose product lies below the bound molecule, is taken straight from the gas, with no wait as that molecule, so its rate is an upper limit. A layer's group that leaves as a molecule counts as lost only once it's in the gas. An H atom that splits off an arriving molecule on a metal is assumed not to return. The rate includes the wait for a molecule, so it can't exceed the collisions, and methods that all reach that limit may still differ on the barrier. Tunnelling, other conformers and a weakly bound molecule's free gliding are left out, so the spread isn't the whole error. These are single steps on an ideal face, and not rates of growth.", "celsius": [250, 400, 550], "pressures_Pa": {"precursor": 10, "inhibitor": 100, "co-reactant": 100}}, "surfaces": {"Mo(110)": {"is": "bare Mo(110)", "work_function_eV": {"r²SCAN+rVV10": 4.74}}, "hydroxylated SiC": {"is": "4H-SiC(0001), with one OH on each top Si atom", "note": "The full, ordered layer is an idealised ending. It ends on a hexagonally stacked bilayer, which is one of this polytype's two sorts of terrace.", "slab's_band_edges_from_the_vacuum_eV": {"r²SCAN+rVV10": {"highest_filled": -5.78, "lowest_empty": -3.0}, "HSE06-D3(BJ)": {"highest_filled": -6.28, "lowest_empty": -2.91}}}}, "precursor_on_the_clean_surfaces": {"Mo(110)": {"cell": "1.12 nm², 64 atoms before the gas, 3×3 k-points and 510 eV", "doubts": ["Some of these results are doubtful; see the notes after them."], "whole_molecule": {"held_by": "4 bonds between its Mo and the face's Mo and 8 bonds between its Cl and the face's Mo", "shortest_distances_Å": {"its Mo to the face's Mo": 2.58, "its Cl to the face's Mo": 2.41}, "its_most_stretched_bond": "Mo–Cl, by 16%", "bader_charge_of_the_bound_molecule_e": -1.8, "binding_energy_eV": {"r²SCAN+rVV10": -6.78, "rev-vdW-DF2": -6.31, "optB88-vdW": -6.23, "spread": "0.55 eV (8%)"}, "vibrations": "calculated", "desorption": {"log10_prefactor_per_second_at_400_C": 17.4, "log10_rate_constant_per_second": {"r²SCAN+rVV10": [-46.6, -32.3, -23.3], "rev-vdW-DF2": [-42.0, -28.8, -20.4], "optB88-vdW": [-41.3, -28.2, -19.9], "spread": [5.3, 4.1, 3.4]}}}, "fastest_reaction_by_r²SCAN+rVV10_at_400_C": {"equation": "MoCl₅ → MoCl₄* + Cl*", "doubts": ["Some of these results are doubtful; see the notes after them."], "sort": "scission of its Mo–Cl bond", "bader_charge_of_the_gas's_atoms_at_its_end_e": -2.19, "reaction_energy_eV": {"r²SCAN+rVV10": -7.56, "rev-vdW-DF2": -6.98, "optB88-vdW": -6.85, "spread": "0.71 eV (9%)"}, "vibrations": "calculated", "notes_on_the_results": {"doubts": ["No barrier was found on the path to its product, so its rate is an upper limit."]}}, "notes_on_the_results": {"doubts": ["The search for poses also met a reacted state (MoCl₅ → MoCl₃* + Cl* + Cl*) at about -7.7 eV in r²SCAN+rVV10, below the bound molecule and every product on the surface that is given. No path to it is given, so the molecule may be held more firmly than these values and rates suggest."]}}, "hydroxylated SiC": {"cell": "0.98 nm², 132 atoms before the gas, 1×1 k-points and 540 eV", "whole_molecule": {"held_by": "no bond or hydrogen bond, going by distances", "shortest_distances_Å": {"its Cl to the face's H": 2.7}, "bader_charge_of_the_bound_molecule_e": 0.01, "binding_energy_eV": {"r²SCAN+rVV10": -0.49, "rev-vdW-DF2": -0.39, "optB88-vdW": -0.6, "HSE06-D3(BJ)": -0.61, "spread": "0.22 eV (45%)"}, "vibrations": "calculated", "desorption": {"log10_rate_constant_per_second": {"r²SCAN+rVV10": ["at once", "at once", "at once"], "rev-vdW-DF2": ["at once", "at once", "at once"], "optB88-vdW": [12.1, 13.1, "at once"], "HSE06-D3(BJ)": [12.0, 13.1, "at once"]}}}, "fastest_reaction_by_r²SCAN+rVV10_at_400_C": {"equation": "O–H* + MoCl₅ → O–MoCl₄* + HCl", "doubts": ["Some of these results are doubtful; see the notes after them."], "sort": "exchange of its Cl with the face's O–H", "lengths_at_its_top_Å": {"O–H, parting": 0.99, "H–Cl, forming": 3.21, "Mo–O, forming": 2.22}, "reaction_energy_with_the_by_product_in_the_gas_eV": {"r²SCAN+rVV10": -0.18, "rev-vdW-DF2": -0.02, "optB88-vdW": -0.23, "HSE06-D3(BJ)": -0.41, "spread": "0.39 eV (217%)"}, "desorption_barrier_of_the_by_product_eV": {"r²SCAN+rVV10": 0.33, "rev-vdW-DF2": 0.29, "optB88-vdW": 0.36, "HSE06-D3(BJ)": 0.33, "spread": "0.07 eV (21%)"}, "vibrations": "calculated", "log10_prefactor_per_second_at_400_C": 10.8, "notes_on_the_results": {"doubts": ["An approximate top stands in for its transition state, so its rate is rough.", "Its saddle is DFT's version of a proposed path's top, and wasn't joined to the reactants and the product, so a higher one may lie on the way."]}}}}, "inhibitor_on_the_clean_surfaces": {"Mo(110)": {"cell": "1.12 nm², 64 atoms before the gas, 3×3 k-points and 510 eV", "whole_molecule": {"held_by": "1 bond between its N and the face's Mo", "shortest_distances_Å": {"its N to the face's Mo": 2.45}, "its_most_stretched_bond": "Si–N, by 5%", "bader_charge_of_the_bound_molecule_e": -0.12, "binding_energy_eV": {"r²SCAN+rVV10": -1.33, "rev-vdW-DF2": -1.1, "optB88-vdW": -1.15, "spread": "0.23 eV (17%)"}, "vibrations": "calculated", "desorption": {"log10_prefactor_per_second_at_400_C": 18.3, "log10_rate_constant_per_second": {"r²SCAN+rVV10": [6.1, 8.9, 10.6], "rev-vdW-DF2": [8.4, 10.6, 12.0], "optB88-vdW": [7.9, 10.3, 11.7], "spread": [2.3, 1.7, 1.4]}}}, "fastest_reaction_by_r²SCAN+rVV10_at_400_C": {"equation": "SiMe₃(NMe₂) → C₅H₁₄NSi* + H*, by C–H scission", "doubts": ["Some of these results are doubtful; see the notes after them."], "sort": "scission of one of its C–H bonds", "lengths_at_its_top_Å": {"C–H, parting": 1.43}, "bader_charge_of_the_gas's_atoms_at_its_end_e": -1.11, "reaction_energy_eV": {"r²SCAN+rVV10": -2.35, "rev-vdW-DF2": -2.03, "optB88-vdW": -1.97, "spread": "0.38 eV (16%)"}, "vibrations": "calculated", "log10_prefactor_per_second_at_400_C": 12.0, "notes_on_the_results": {"doubts": ["By r²SCAN+rVV10 at 400 °C its H could return within a second, so its rate holds only if that H is carried off.", "Its reaction energy is that of a lower form of the product, to which no way was calculated."]}}, "other_reactions": [{"equation": "SiMe₃(NMe₂) → SiC₄H₁₂N* + CH₃*", "doubts": ["Some of these results are doubtful; see the notes after them."], "r²SCAN+rVV10": {"reaction_energy_eV": -2.36}, "notes_on_the_results": {"doubts": ["At 400 °C its product mostly falls back.", "Its reaction energy is that of a lower form of the product, to which no way was calculated."]}}, {"equation": "SiMe₃(NMe₂) → SiMe₃* + NMe₂*", "doubts": ["Some of these results are doubtful; see the notes after them."], "r²SCAN+rVV10": {"reaction_energy_eV": -2.42}, "notes_on_the_results": {"doubts": ["No path was found.", "On its path the molecule comes near its periodic image, so the values include that contact."]}}]}, "hydroxylated SiC": {"cell": "0.98 nm², 132 atoms before the gas, 1×1 k-points and 540 eV", "whole_molecule": {"held_by": "1 hydrogen bond between its N and the face's H", "shortest_distances_Å": {"its N to the face's H": 2.0}, "bader_charge_of_the_bound_molecule_e": 0.05, "binding_energy_eV": {"r²SCAN+rVV10": -0.64, "rev-vdW-DF2": -0.55, "optB88-vdW": -0.77, "HSE06-D3(BJ)": -0.63, "ωB97M-V": -0.68, "spread": "0.22 eV (34%)"}, "vibrations": "calculated", "desorption": {"log10_rate_constant_per_second": {"r²SCAN+rVV10": [12.7, "at once", "at once"], "rev-vdW-DF2": ["at once", "at once", "at once"], "optB88-vdW": [11.4, 12.8, "at once"], "HSE06-D3(BJ)": [12.8, "at once", "at once"], "ωB97M-V": [12.3, "at once", "at once"]}}}, "fastest_reaction_by_r²SCAN+rVV10_at_400_C": {"equation": "O–H* + SiMe₃(NMe₂) → O–SiMe₃* + HNMe₂", "doubts": ["Some of these results are doubtful; see the notes after them."], "sort": "exchange of its NMe₂ with the face's O–H", "lengths_at_its_top_Å": {"O–H, parting": 1.88, "H–N, forming": 1.02, "Si–O, forming": 1.87}, "reaction_energy_with_the_by_product_in_the_gas_eV": {"r²SCAN+rVV10": -0.4, "rev-vdW-DF2": -0.27, "optB88-vdW": -0.43, "HSE06-D3(BJ)": -0.43, "ωB97M-V": -0.47, "spread": "0.20 eV (50%)"}, "desorption_barrier_of_the_by_product_eV": {"r²SCAN+rVV10": 0.39, "rev-vdW-DF2": 0.32, "optB88-vdW": 0.47, "HSE06-D3(BJ)": 0.36, "ωB97M-V": 0.42, "spread": "0.15 eV (38%)"}, "vibrations": "calculated", "log10_prefactor_per_second_at_400_C": 8.5, "notes_on_the_results": {"doubts": ["One of its bonds parts where no saddle was located, so its saddle is that of another stage."]}}}}, "inhibitor_layers": {"Mo(110)": {"form": "a layer of SiC₅H₁₄N from SiMe₃(NMe₂), held by C–Mo and N–Mo bonds (SiMe₃(NMe₂) → SiC₅H₁₄N* + ½ H₂)", "molecules_in_the_cell": 3, "molecules_per_nm2": 2.0, "height_Å": 5.5, "bonds_to_the_face": {"C–Mo": {"for_each_molecule": 2.3, "mean_Å": 2.36}, "N–Mo": {"for_each_molecule": 1.0, "mean_Å": 2.44}}, "share_of_the_face_hidden_from_above": 0.82, "widest_opening_from_above_Å": 1.9, "widest_opening_with_one_missing_Å": 7.2, "energy_of_adding_the_first_eV": {"r²SCAN+rVV10": -1.64, "rev-vdW-DF2": -1.46, "optB88-vdW": -1.42, "spread": "0.22 eV (13%)"}, "loss_by_heat": {"equation": "C₅H₁₄NSi* → CH₂* + C₄H₁₂NSi*", "doubts": ["Only the scission of one of each molecule's Si–C bonds was searched. Its other bonds may part far sooner.", "Some of these results are doubtful; see the notes after them."], "reaction_energy_eV": {"r²SCAN+rVV10": -0.34, "rev-vdW-DF2": -0.27, "optB88-vdW": -0.13, "spread": "0.21 eV (62%)"}, "vibrations": "calculated and estimated", "log10_rate_of_crossing_its_top_per_molecule_per_second": {"r²SCAN+rVV10": [10.1, 10.6, 11.0], "rev-vdW-DF2": [10.3, 10.8, 11.1], "optB88-vdW": [9.4, 10.1, 10.5], "spread": [0.9, 0.7, 0.6]}, "notes_on_the_results": {"doubts": ["By r²SCAN+rVV10 at 400 °C its product mostly falls back, so its rate of crossing is an upper limit on its decomposing by this path.", "In C₅H₁₄NSi* → CH₂* + C₄H₁₂NSi* nothing was followed to the gas. Its products lie where the path ended, which may be far above their lowest places. So the molecule may decompose nearly as fast as it crosses that top."]}}, "loss_by_H₂": {"equation": "C₅H₁₄NSi* + H₂ → SiMe₃(NMe₂) + H*", "doubts": ["Some of these results are doubtful; see the notes after them."], "reaction_energy_with_the_by_product_in_the_gas_eV": {"r²SCAN+rVV10": 0.46, "rev-vdW-DF2": 0.46, "optB88-vdW": 0.58, "spread": "0.12 eV (26%)"}, "vibrations": "calculated", "notes_on_the_results": {"doubts": ["Its path passes through a minimum at -1.47 eV in r²SCAN+rVV10, and its rate includes the wait there, with another state's vibrations standing in for that minimum's.", "This is of H₂'s binding. The bound molecule has a bond far longer than in the gas (H–H, by 25%), so it's only loosely called whole.", "The layer is crowded, in that its weakest molecule gains 0.4 eV less than a lone one in r²SCAN+rVV10. Any one molecule's loss can relieve that, so a fast loss may only thin the layer."]}}}, "hydroxylated SiC": {"no_layer": "No layer was built, since by r²SCAN+rVV10 the whole molecule leaves within a second even at 100 °C, and no reaction that was found would leave a lasting product within an hour at 1 kPa and up to 400 °C."}}, "precursor_on_a_layer_with_one_molecule_missing": {"Mo(110)": {"note": "These take the layer as given, though r²SCAN+rVV10 doesn't show it to stay at 250 or 400 or 550 °C.", "cell": "1.54 nm², with 130 atoms in the slab and its layer, 2×2 k-points and a cutoff of 510 eV", "not_searched": ["No further reaction was searched, since in the learned potential the precursor reacts freely with the face itself."], "whole_molecule": {"held_by": "bonding of its Mo to the face's Mo and bonding of its Cl to the face's Mo", "shortest_distances_Å": {"its Cl to the face's Mo": 2.45, "its Mo to the face's Mo": 2.63}, "height_of_its_Mo_above_the_undisturbed_layer's_highest_heavy_atom_Å": -2.5, "bader_charge_of_the_bound_molecule_e": -1.97, "binding_energy_eV": {"r²SCAN+rVV10": -7.35, "rev-vdW-DF2": -6.75, "optB88-vdW": -6.74, "spread": "0.61 eV (8%)"}, "vibrations": "estimated", "desorption": {"log10_prefactor_per_second_at_400_C": 18.1, "log10_rate_constant_per_second": {"r²SCAN+rVV10": [-51.4, -35.9, -26.1], "rev-vdW-DF2": [-45.7, -31.4, -22.4], "optB88-vdW": [-45.6, -31.4, -22.4], "spread": [5.8, 4.5, 3.7]}}}, "fastest_reaction_by_r²SCAN+rVV10_at_400_C": {"equation": "MoCl₅ → MoCl₄* + Cl*", "doubts": ["Some of these results are doubtful; see the notes after them."], "sort": "scission of its Mo–Cl bond", "reaction_energy_eV": {"r²SCAN+rVV10": -7.4, "rev-vdW-DF2": -6.86, "optB88-vdW": -6.82, "spread": "0.58 eV (8%)"}, "vibrations": "from the clean face and estimated", "notes_on_the_results": {"doubts": ["No barrier was found on the path to its product, so its rate is an upper limit.", "That nothing hinders its way from the gas is the learned potential's finding alone."]}}, "other_reactions": [{"equation": "MoCl₅ → its products* (Mo–Cl parted)", "doubts": ["Some of these results are doubtful; see the notes after them."], "r²SCAN+rVV10": {"reaction_energy_eV": -7.59}, "notes_on_the_results": {"doubts": ["No barrier was found.", "That nothing hinders its way from the gas is the learned potential's finding alone."]}}]}}, "comparison": {"about": "These are calculated steps on ideal slabs, and no forecast of whether or where a film grows, even where the methods agree. A rule that we built on such steps called 22 of 50 published cases of selective deposition rightly (44%), where always saying “no selectivity” gets 25. What follows comes from the same states as the rates above. The precursor's uptake is how often an empty site gains it for at least a second. Where the bound molecule stays that long, every collision is assumed to count, less any that a calculated saddle before that state turns back. Otherwise it's the collisions times the chance of its likeliest reaction that leaves its central atom there. It has a range where a product can fall back or carry that atom off, or where the whole molecule, if it ignored its neighbours, would fill most sites but leaves within a second, as the further step that uses that state up takes a second or no time. Where r²SCAN+rVV10 has a by-product leave within that second, its calculated exit is the further step, and gives no range. By our own criterion the inhibitor stays where a lone molecule takes the layer's form within 100 s at 100 Pa, and then can't return to the gas within a second. A form that loses an H to a metal, or an acidic one to a bare metallic nitride's N or a metal's adsorbed O (whose hop to the metal is assumed), stays instead unless it's over 0.2 eV uphill in free energy, with that H adsorbed or gone as H₂ at 0.1 Pa, and always where we lack the H's energy. The layer is then taken to be complete, unless heat removes one of its molecules, or takes one over the top of a scission on a metal (other than a β hydrogen's), within a second, which may only thin it, and the precursor then has no rate. Nor has it where a form that wouldn't last crosses such a top, or loses one of two fragments other than H, sooner than it returns to the gas. Otherwise, where no form stays the surface is taken to be clean, though a few molecules may still break there, and where only another form does, whose layer wasn't calculated, the precursor has no rate. A layer is full by our own cut-off on what a further molecule gains, and a missing molecule's site is as it was before the inhibitor came. Further bonds, cross-links and reactions of a molecule's leftover ligands are left out, and only a few sorts of loss were searched. A form that has given off a by-product is assumed not to return, though on a hydroxylated oxide it might, by taking a neighbouring OH's proton.", "the_inhibitor's_fate": {"Mo(110)": {"note": "These leave out a possible way of decomposing, which wasn't searched.", "r²SCAN+rVV10": ["thins or decomposes", "thins or decomposes", "thins or decomposes"], "rev-vdW-DF2": ["thins or decomposes", "thins or decomposes", "thins or decomposes"], "optB88-vdW": ["thins or decomposes", "thins or decomposes", "thins or decomposes"]}, "hydroxylated SiC": {"r²SCAN+rVV10": ["reacts too slowly to stay", "reacts too slowly to stay", "reacts too slowly to stay"], "rev-vdW-DF2": ["reacts too slowly to stay", "reacts too slowly to stay", "reacts too slowly to stay"], "optB88-vdW": ["reacts too slowly to stay", "reacts too slowly to stay", "reacts too slowly to stay"], "HSE06-D3(BJ)": ["reacts too slowly to stay", "reacts too slowly to stay", "reacts too slowly to stay"], "ωB97M-V": ["reacts too slowly to stay", "reacts too slowly to stay", "reacts too slowly to stay"]}}, "log10_of_the_precursor's_uptake_on_Mo(110)_over_that_on_hydroxylated SiC": {"without the inhibitor": {"r²SCAN+rVV10": [10.3, 9.3, 8.6], "rev-vdW-DF2": [11.0, 9.9, 9.1], "optB88-vdW": [9.1, 8.4, 7.9], "spread": [1.9, 1.5, 1.2]}}, "at_400_C": {"without the inhibitor": "By r²SCAN+rVV10, on Mo(110) the precursor binds by 6.8 eV and stays, and is assumed to be taken up at every collision, which is an upper limit, as any barrier on its way in is left out. On hydroxylated SiC the precursor is taken up by reacting (O–H* + MoCl₅ → O–MoCl₄* + HCl), at very roughly 10^-5 s⁻¹. On hydroxylated SiC the top is approximate, so the rate is rough. On hydroxylated SiC part of that reaction's way has no calculated top, so the rate may be too high. Its calculated uptake is at least tenfold faster on Mo(110) by all 3 methods."}}, "run_times": {"about": "Measured hours of all the calculations that this pair draws on, most of which other records share. A card is a GPU.", "programs": ["dft", "dft", "PET-MAD-S 1.6.0", "simple-dftd3 1.7"], "r²SCAN+rVV10": {"core_hours": 1479.62}, "rev-vdW-DF2": {"core_hours": 116.6}, "optB88-vdW": {"core_hours": 105.84}, "HSE06-D3(BJ)": {"core_hours": 23.54, "card_hours": 0.01}, "ωB97M-V": {"core_hours": 22.43, "card_hours": 0.01}, "searches, and other runs": {"core_hours": 443.49, "card_hours": 0.14}}}